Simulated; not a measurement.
{"property": "migration barrier of a dopant or an impurity", "host": "Ga2O3", "host_structure": "β-phase", "guest": "C", "defect": "interstitial C", "charge": 4, "unpaired_electrons": 0, "choice_of_charge": "A rough first look in r²SCAN tried the charges +4, +2, 0 and −2. This one was taken as the lowest of those over part of the gap. It needn't be the stable one at a given Fermi level.", "definition": "The highest point of the lowest path that was found on which the guest can travel without end in at least one direction, counted from the defect's lowest form (a form is a relaxed local minimum), at a fixed charge and spin. As for diffusion in equilibrium, the path needn't pass through that form, though a guest that starts there has to get out of it first. The guest may take a host atom's site while that atom stays beside it (within 3.3 Å for the lowest form, unless the path has a lower one, and about 4.5 Å on the way, or 0.3 Å more in the larger cell). It leaves out the energy to form the defect, and any trapping at others.", "method": "Plane-wave PAW DFT in our DFT code, on the host's r²SCAN lattice, with the supercell fixed and all atoms free. Forms were relaxed from many starts and joined by climbing-image elastic bands, in r²SCAN at 420 eV, in 90 sites with one mean-value k-point. The search then went on from its low forms and hops in 240 sites with one mean-value k-point. In all it took 205 relaxations and 166 bands in r²SCAN. r²SCAN's barrier is from single points on the deciding structures, at 520 eV with 2×2×2 k-points. HSE06's adds to each of those the change from r²SCAN to HSE06 in the 90-site cell, where both relaxed the forms and the bands. HSE06 had no search of its own. The barrier has no spin polarisation. Single points at 420 eV, with the searches' k-points, then tested the lowest form and the highest saddle against r²SCAN's triplet and, if that lay under 2.5 eV above, against a start with opposite spins. Warnings about magnetism can come from those. A charged cell has a uniform background, and no correction, which would nearly cancel in a barrier. There is no zero-point, thermal, spin–orbit or added dispersion term.", "known_errors": "Against measured barriers of interstitials, r²SCAN missed 13 in covalent semiconductors, mostly silicon, by 0.11 eV on average (at worst 0.75 too low); 5 of H, Li and He in TiO₂, SnO₂ and In₂O₃ by 0.42 eV on average (at worst 1.15 too low); and 10 loosely measured ones, most in nitrides, by 0.43 eV on average (at worst 1.15 too low). HSE06 did about as well. None was of a halogen or in HfO₂, ZrO₂ or Al₂O₃, and a measured barrier can include trapping or be along a harder direction. The search can miss a lower form or path. A second one, with other random starts and twice the effort, moved 3 of 97 barriers by over 0.1 eV. VASP, on the same structures, came within 0.02 eV of 18 r²SCAN barriers of closed-shell defects in hosts with a gap, on average, and 0.11 at worst.", "migration_barrier_eV": {"r2SCAN": 1.43, "HSE06": 1.45}, "r2SCAN_barrier_is_for_travel": "along [0 1 0]", "directions": {"about": "These are r²SCAN's as relaxed, and those by extent count from form A. Directions and planes are in the conventional cell, and stand for their equivalents, which together may span more dimensions than one path does. All but the lowest had a lighter search, and so are upper bounds.", "r2SCAN_barriers_by_extent_of_travel_eV": {"along [0 1 0]": 1.43, "within the (0 0 1) plane": 1.91, "in all three dimensions": 2.13}}, "path": {"about": "Structures and energies here are r²SCAN's as relaxed, before the final single points, and energies count from form A. A letter stands for all of a form's copies by symmetry, and a hop may be taken either way. Up to five of the lowest forms are listed, with those on the path. Other atoms than those named may lie well off their sites.", "forms": {"A": {"r2SCAN_energy_eV": 0.0, "is": "C between the sites. Nearest to the guest are 3 O at 1.26 to 1.31 Å."}, "B": {"r2SCAN_energy_eV": 0.06, "is": "C between the sites. Nearest to the guest are 3 O at 1.28 to 1.29 Å."}, "C": {"r2SCAN_energy_eV": 0.13, "is": "C between the sites. Nearest to the guest are 3 O at 1.24 to 1.32 Å."}, "D": {"r2SCAN_energy_eV": 0.15, "is": "C between the sites. Nearest to the guest are 3 O at 1.29 to 1.30 Å."}, "E": {"r2SCAN_energy_eV": 0.29, "is": "C 0.6 Å from a site of Ga, with a displaced Ga atom 2.5 Å from it. Nearest to the guest are 3 O at 1.28 to 1.32 Å."}, "F": {"r2SCAN_energy_eV": 0.44, "is": "C between the sites. Nearest to the guest are 4 O at 1.40 to 1.41 Å."}, "G": {"r2SCAN_energy_eV": 1.11, "is": "C between the sites. Nearest to the guest are 4 O at 1.36 to 1.48 Å."}}, "hops": [{"hop": 1, "between": ["F", "A"], "largest_moves": "Ga by 0.8 Å and C by 0.6 Å", "r2SCAN_energies_along_it_eV": [0.44, 0.49, 0.68, 0.14, 0.0]}, {"hop": 2, "between": ["G", "A"], "largest_moves": "O by 1.0 Å and C by 0.6 Å", "r2SCAN_energies_along_it_eV": [1.11, 1.43, 0.85, 0.12, 0.0], "is_the_highest": true}, {"hop": 3, "between": ["B", "G"], "largest_moves": "O by 1.1 Å and C by 0.6 Å", "r2SCAN_energies_along_it_eV": [0.06, 0.46, 1.38, 1.16, 1.11]}], "a_sequence_of_hops_that_repeats": [1, 1, 2, 3, 3, 2], "at_the_highest_saddle": "Nearest to the guest are 3 O at 1.30 to 1.39 Å and 1 O at 1.86 Å."}, "r2SCAN_as_relaxed_by_sites_in_the_supercell_eV": {"90": 1.56, "240": 1.43, "90, for the larger cell's form and saddle": 1.54}, "structures": {"about": "The cells are the host's r²SCAN ones. The atoms are those within 4.5 Å of the guest, in Å from it, as r²SCAN relaxed them. The saddle needn't lie beside the lowest form.", "space_group": "C2/m (12)", "conventional_cell_ang": [[12.255, 0.0, 0.0], [0.0, 3.039, 0.0], [-1.386, 0.0, 5.64]], "supercell_ang": [[13.641, 0.0, -5.64], [-2.772, 9.117, 11.281], [-2.772, -9.117, 11.281]], "lowest_form": ["C 0.00 0.00 0.00", "O -0.17 0.37 -1.19", "O 1.07 -0.66 0.30", "O -0.90 0.28 0.91", "Ga 1.98 0.71 -1.36", "O 1.48 2.06 -0.05", "Ga -2.55 0.54 -0.09", "O -2.60 -1.07 -0.90", "Ga 1.91 -0.94 2.08", "O -1.06 -2.49 1.25", "Ga -1.54 -2.53 -0.53", "O -0.15 -2.44 -1.81", "Ga -1.43 -1.13 2.57", "O 1.85 -0.92 -2.47", "Ga 1.87 2.09 1.75", "O 0.44 -0.98 3.15", "Ga 1.75 -2.64 -1.32", "O -2.57 2.11 -0.92", "Ga -0.04 -1.09 -3.31", "O 2.87 0.57 2.06", "O 0.48 2.00 3.02", "Ga -1.40 2.20 2.58", "O 3.70 0.54 -0.77", "O 1.84 2.07 -2.65", "O -1.04 3.53 1.24", "Ga -1.49 3.55 -0.55", "O -3.25 -0.94 1.94", "O -0.16 3.54 -1.86", "Ga -0.02 2.22 -3.39", "O -1.58 0.54 3.70", "O -1.92 -0.98 -3.52", "Ga 1.72 3.65 -1.15", "O 1.34 -3.99 -0.03", "O -3.21 1.97 1.90", "O 2.81 -2.48 2.00", "O 0.27 0.54 -4.27", "O 3.56 -2.45 -0.79"], "highest_saddle": ["C 0.00 0.00 0.00", "O 0.28 -0.33 1.22", "O -1.29 0.25 -0.18", "O 0.80 -0.72 -0.88", "O 0.65 1.62 -0.66", "Ga 2.26 -0.81 0.47", "Ga -2.03 -0.97 1.41", "Ga 1.30 0.73 -2.32", "Ga 1.43 2.19 0.90", "O -1.52 -2.39 0.23", "Ga -2.07 0.62 -1.91", "O 2.59 0.81 1.15", "O 0.02 2.23 2.12", "O -0.59 0.66 -2.97", "O -1.94 0.62 2.63", "Ga -1.88 2.35 1.54", "Ga -1.97 -2.39 -1.56", "Ga -0.08 0.81 3.54", "O 2.44 -2.45 1.12", "Ga 1.27 -2.49 -2.35", "O 3.14 0.66 -1.76", "O -3.01 -0.91 -1.91", "O -0.61 -2.33 -2.85", "O 1.46 -0.85 -3.54", "O -1.45 3.68 0.25", "O -3.81 -0.85 0.96", "O -2.95 2.18 -1.82", "O 0.91 -3.86 -1.04", "O -1.93 -2.31 2.79", "Ga 1.35 -3.88 0.74", "O 1.81 0.69 3.74", "O 3.10 -2.32 -1.77", "Ga -0.10 -2.51 3.57", "O 0.04 -3.85 2.07", "O -3.68 2.15 0.99", "Ga -1.91 3.68 -1.53", "O 4.34 -0.86 0.19", "O 1.47 2.23 -3.53", "Ga -0.46 -0.84 -4.35"]}, "warnings_in_any_run_including_those_set_aside": {"cutoff_below_recommended": "The cutoff of 420 eV is below the recommended 500 eV.", "lost_moment": "An atom or the cell lost its initial magnetic moment.", "changed_spin": "The magnetic moment of an atom or the cell changed by 0.1 Bohr magnetons between two SCF runs.", "neb_end_point": "The first end point is at least 0.066 eV higher than another geometry on the same side of the energy maximum, so the barrier from this end point is underestimated."}, "run_times": ["a first look at one charge, with several r²SCAN relaxations side by side, in our DFT code (91 atoms): 468 s on 16 vCPUs (AMD EPYC).", "a stretch of the search, which is many r²SCAN relaxations and elastic bands, in our DFT code, 6 runs (91 to 241 atoms): 971 to 6,306 s each on 16 vCPUs (AMD EPYC).", "r²SCAN single point, in our DFT code, 2 runs (91 atoms): 18 to 20 s each on 16 vCPUs (AMD EPYC).", "r²SCAN single point, at the higher cutoff and on the finer mesh, in our DFT code, 7 runs (241 atoms): 196 to 283 s each on 16 vCPUs (AMD EPYC).", "relaxations in r²SCAN and then in HSE06, in our DFT code, 3 runs (91 atoms): 92 to 101 s each on 16 vCPUs (AMD EPYC).", "elastic bands in r²SCAN and then in HSE06, with their ends' relaxations, in our DFT code, 4 runs (91 atoms): 324 to 451 s each on 16 vCPUs (AMD EPYC).", "HSE06 single point, in our DFT code (91 atoms): 61 s on 16 vCPUs (AMD EPYC).", "r²SCAN single points that test a closed shell against spin-polarised states, in our DFT code, 3 runs (91 to 241 atoms): 51 to 247 s each on 16 vCPUs (AMD EPYC)."]}